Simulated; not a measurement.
{"formula": "V5S8", "space_group": "C2/m", "property": "orbital make-up of the electronic states", "method": {"name": "r²SCAN, with Löwdin's projections of the states", "program": "our DFT code", "known_error": "In our tests on 61 crystals, our DFT code and VASP agreed within 0.05 eV on a centre and 1 point on a share nine times in ten, but another choice of orbitals often changes a share by 10 to 60% of itself, and typically moves a centre by 0.1 eV, or by 0.3 for an early metal's d and 0.7 for a metal's p."}, "notes": ["Our DFT code projects the states on free atoms' orbitals, made orthogonal by Löwdin's method, and our own script averages over energy, so counts and shares are approximate.", "A shell's centre is the mean energy of the middle 80% of its filled states, over all its element's atoms, and its marks are the means around their 10% and 90% points. Its count includes its share of the bonds, so a formally empty shell has one too.", "Energies are from the valence-band top, and states are counted down to −17 eV. A shell may have gaps between its marks, so its centre is a mean and needn't be a level. Weight in a distant band can pull a mark far out, and the centre too.", "The shares of the highest filled and the lowest empty state are means over any states that are degenerate with them. Those within 0.3 eV can differ, since a flatter band nearby can outweigh that state.", "The rest of the states lies in shells that aren't named, such as most elements' outer s, or in no orbital, as between the atoms. Most metals' empty p shells aren't projected on, so their neighbours' counts and shares take in part of that weight.", "The remaining notes are on the crystal's structure and ground state.", "r²SCAN can choose the wrong magnetic order, or give one to a crystal that really has none."], "caution": "The crystal's structure or ground state is in some doubt; see the notes after the results.", "structure": {"cell": {"a": 11.388, "b": 6.846, "c": 8.058, "beta": 134.02}, "sites": [["V", "2a", 0, 0, 0], ["V", "4h", 0, 0.2804, 0.5], ["V", "4i", 0.2778, 0, 0.0352], ["S", "4i", 0.0141, 0, 0.3186], ["S", "4i", 0.4435, 0, 0.6577], ["S", "8j", 0.21, 0.2457, 0.1675]], "relaxed_in": "r²SCAN", "starting_structure": "a calculated one from the Materials Project"}, "values": {"filled_shells": {"V 3d": {"electrons_per_atom": 3.7, "centre_eV": -2.47, "lower_mark_eV": -6.3, "upper_mark_eV": -0.6}, "S 3p": {"electrons_per_atom": 4.6, "centre_eV": -3.66, "lower_mark_eV": -5.6, "upper_mark_eV": -1.7}}, "shares_within_0.3_eV_of_the_valence_band_top_percent": {"V 3d": 67, "S 3p": 30, "the rest": 3}, "shares_within_0.3_eV_of_the_conduction_band_bottom_percent": {"V 3d": 82, "S 3p": 16, "the rest": 2}, "shares_of_the_highest_filled_state_percent": {"V 3d": 67, "S 3p": 30, "the rest": 3}, "shares_of_the_lowest_empty_state_percent": {"V 3d": 86, "S 3p": 12, "the rest": 2}}, "ground_state": {"method": "r²SCAN", "program": "our DFT code", "energy_above_hull_meV_per_atom": 0, "magnetic_order": "antiferromagnetic"}, "notes_on_the_results": {"notes": ["The remaining notes are on the crystal's structure and ground state.", "Only estimates put some other structures of this formula higher, so one may still be lower. They rest partly on a stored DFT result in our DFT code's r²SCAN+rVV10, shifted by a fit to the scale of our DFT code's r²SCAN, and partly on a structure that a learned potential relaxed, and DFT didn't.", "In its magnetic order, a distortion strains the crystal by up to 0.9% and shifts atoms by up to 0.07 Å, which is averaged out in the structure that is given.", "Calculated moments can open a gap as narrow as this crystal's in one that is really a metal, as r²SCAN's do in TaSe₂, though a real gap may also be wider."]}, "run_times": {"this_property": ["Our DFT code, r²SCAN single point with density of states (26 atoms, 75 k-points, 486-point k-mesh for the density of states, spin-polarised): 1.8 min on 16 vCPUs (AMD EPYC)."]}}